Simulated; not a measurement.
{"formula": "YRh2Si2", "space_group": "I4/mmm", "property": "core-level binding energy in X-ray photoemission", "of": {"line": "Y 3d5/2"}, "method": {"name": "HSE06 without the valence electrons' spin–orbit coupling, with a core electron lifted to the Fermi level on one atom in a supercell of 40 atoms, and the valence electrons relaxed (ΔSCF)", "program": "dft", "known_error": "In our tests without moments, this calculation in HSE06 put 15 measured lines of elements past Ti too low by 0.4 to 2.8 eV, so only differences between one element's crystals should be set against measurements."}, "notes": ["The energies are the calculation's own, with no measured line to set their scale. In the supercell, the DFT code's search for a lower state of the electrons was off. Satellites, vibrations and surfaces are left out."], "values": {"binding_energy_from_the_fermi_level_eV": 155.15, "counted_from": "the Fermi level"}, "structure": {"cell": {"a": 4.039, "c": 9.96}, "sites": [["Y", "2a", 0, 0, 0], ["Rh", "4d", 0, 0.5, 0.25], ["Si", "4e", 0, 0, 0.3775]], "relaxed_in": "r²SCAN", "starting_structure": "a calculated one from the Materials Project"}, "ground_state": {"method": "r²SCAN", "program": "dft", "energy_above_hull_meV_per_atom": 0, "magnetic_order": "none"}, "notes_on_the_results": {"notes": ["The same calculation in plain r²SCAN gives 156.50 eV. Part of that difference is the core's own, and alike in all of the element's crystals."]}, "run_times": {"this_property": ["HSE06 single point (5 atoms, 256 k-points): 18 s on 16 vCPUs (AMD EPYC).", "HSE06 ΔSCF core-level binding energy from a ground state and a spin-polarised core-hole run (40 atoms, 32 k-points): 15 min on 32 vCPUs (AMD EPYC).", "r²SCAN single point (5 atoms, 256 k-points): 3 s on 4 vCPUs (Intel Xeon).", "r²SCAN ΔSCF core-level binding energy from a ground state and a spin-polarised core-hole run (40 atoms, 32 k-points): 1.8 min on 16 vCPUs (Intel Xeon).", "Together these used 8.5 vCPU-hours."]}}